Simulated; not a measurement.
{"material": "amorphous Mg₅₇W₃₀Ta₁₃", "family": "amorphous metals", "design": {"base": "Mg", "second": "W", "second_percent": 30, "third": "Ta", "third_percent": 13, "fourth": null, "fourth_percent": 0}, "nominal_atomic_percent": {"Mg": 57.0, "Ta": 13.0, "W": 30.0}, "method": "One cell of this glass, which learned potentials quenched from the melt and DFT then relaxed. One cell's values scatter about the glass's. So fast a quench leaves more disorder than a real glass has, and the composition may really crystallise or unmix. VASP then calculated the cells in r²SCAN at one k-point, without spin. A cell counts as relaxed if no force is over 0.15 eV/Å. For the moduli, our DFT code relaxed the atoms of this cell further, to a tolerance of 0.01 eV/Å, in r²SCAN at one k-point, at VASP's volume and with spin treated as in VASP. No atom moved by more than 0.04 Å. Our DFT code then relaxed the atoms again under each of six strains, at ±1%. A cell gives no moduli if an atom then moves by over 0.15 Å. One k-point is coarse for a metal, so a finer mesh could move the moduli either way. The moduli are Voigt's averages, an upper bound. Neighbours are counted within the mean of their solid-angle shells, and their means are over the atoms. The mean bond length averages each kind of bond's median. The formation energy is from the elements' crystals and molecules, whose runs had their own cutoff and k-meshes, with no correction.", "check_against_measurements": {"summary": "Against measurements on amorphous metals, this method's mean error, and its root-mean-square error in a change, were: density 3% high and 9% (31 cases); Young's modulus 9% low and 17% (58 cases, and 2 with no value). Over amorphous materials of all sorts, they were 1% high and 2% for 50 bond lengths, and 1% high and 13% for 53 coordination numbers. No formation energy or thermal conductivity was compared. Magnetisations were compared almost only for alloys rich in Fe, Co and Ni. The spins start parallel, so a dilute alloy can keep a moment here and really be no ferromagnet, as Co₄₅Y₅₅ did, with 0.12 T. Moduli for which DFT relaxed the atoms under strain, as here, weren't compared with measurements. In those that were, a learned potential proposed how the atoms shift, which relaxes them less fully, and so gives stiffer values. So this record's method is probably further below measured moduli, on average, than that comparison shows.", "properties": {"density": {"bar": "missed, with an error in a change of 9%, against a bar of 5.5% and 80% for predicting no change", "least_change_taken_as_resolved": "10%"}, "Young's modulus": {"bar": "unchecked", "least_change_taken_as_resolved": "22%"}}}, "caution": "Some of these results are doubtful; see the notes after them.", "atoms_in_the_cell": {"Mg": 55, "Ta": 12, "W": 29}, "density_g_per_cm3": 7.651, "youngs_modulus_gpa": 55.644, "mean_coordination": 12.188, "mean_bond_length_angstrom": 3.006, "formation_energy_ev_per_atom": 0.337, "bulk_modulus_gpa": 66.222, "shear_modulus_gpa": 20.458, "failures": [], "structure_from_the_learned_potential": {"cubic_cell_side_angstrom": 12.496, "positions_angstrom": {"Mg": [[3.72, 6.728, 10.665], [6.782, 8.962, 7.42], [9.676, 2.963, 4.782], [10.897, 1.021, 3.077], [10.799, 3.996, 7.533], [2.888, 2.346, 4.645], [8.238, 2.619, 2.108], [9.217, 8.502, 9.561], [11.819, 10.113, 8.78], [10.838, 12.024, 11.067], [5.618, 0.579, 5.02], [6.748, 3.267, 4.664], [4.649, 2.406, 2.195], [2.522, 4.948, 1.624], [3.369, 4.199, 9.262], [4.102, 4.492, 6.439], [7.835, 4.304, 7.446], [9.056, 3.988, 12.079], [10.527, 12.176, 5.681], [6.989, 6.016, 11.07], [1.483, 2.231, 8.361], [0.02, 2.4, 5.573], [7.958, 1.332, 6.848], [3.681, 1.568, 10.477], [6.658, 1.439, 12.191], [2.218, 11.36, 9.371], [1.626, 7.6, 0.428], [6.446, 6.223, 5.732], [6.23, 3.195, 9.652], [4.509, 1.592, 7.585], [0.554, 11.962, 3.814], [5.6, 6.366, 8.433], [5.395, 11.635, 9.711], [1.453, 12.247, 6.514], [9.926, 5.676, 9.713], [8.953, 1.92, 9.693], [0.686, 5.567, 9.877], [9.062, 11.358, 8.335], [4.256, 11.078, 6.84], [4.71, 6.984, 0.839], [4.759, 4.078, 12.16], [1.587, 3.334, 11.906], [3.951, 12.461, 0.347], [11.135, 2.028, 0.487], [11.645, 3.069, 10.342], [3.547, 9.719, 11.62], [11.444, 0.797, 8.286], [0.091, 3.599, 2.78], [1.574, 1.259, 1.834], [6.242, 8.891, 10.427], [7.266, 5.492, 1.691], [4.768, 5.189, 3.519], [7.8, 11.065, 5.724], [8.102, 11.68, 10.919], [1.055, 0.251, 11.673]], "Ta": [[1.134, 7.488, 5.347], [2.572, 6.704, 7.85], [4.111, 7.97, 5.921], [10.251, 5.356, 2.297], [5.378, 9.946, 4.39], [7.585, 10.25, 2.68], [9.442, 9.783, 0.328], [1.424, 8.448, 9.873], [0.532, 9.213, 2.981], [3.156, 7.726, 3.204], [11.885, 7.231, 7.593], [3.579, 12.014, 3.29]], "W": [[11.503, 5.318, 5.07], [9.004, 12.329, 1.266], [2.448, 9.977, 4.725], [8.263, 0.29, 3.664], [1.988, 10.778, 1.448], [8.807, 5.681, 4.454], [0.288, 9.911, 11.986], [6.071, 7.709, 3.247], [8.868, 7.795, 2.465], [0.36, 6.376, 2.793], [7.995, 8.443, 4.852], [10.877, 7.748, 4.366], [2.024, 5.213, 4.561], [12.266, 9.827, 5.719], [10.338, 10.23, 3.409], [11.771, 5.506, 0.121], [9.858, 9.152, 6.56], [11.585, 11.332, 1.294], [3.93, 8.843, 8.629], [6.166, 0.011, 2.268], [6.368, 10.811, 0.236], [1.816, 9.417, 7.307], [9.301, 6.698, 6.757], [9.464, 6.886, 12.376], [7.146, 8.342, 0.553], [4.554, 9.87, 1.837], [11.615, 7.722, 11.061], [0.94, 4.898, 6.85], [11.324, 8.105, 1.386]]}}, "structure_relaxed_by_dft": {"cubic_cell_side_angstrom": 12.426, "positions_angstrom": {"Mg": [[3.64, 6.704, 10.682], [6.616, 9.024, 7.348], [9.434, 2.94, 4.761], [10.837, 1.151, 3.007], [10.673, 3.458, 7.43], [3.022, 2.282, 4.669], [8.089, 2.648, 2.13], [9.17, 8.397, 9.465], [11.786, 10.115, 8.863], [10.766, 11.958, 11.017], [5.762, 0.387, 5.098], [6.488, 3.139, 4.687], [4.519, 2.428, 2.143], [2.54, 5.007, 1.605], [3.473, 4.205, 9.355], [3.888, 4.472, 6.494], [7.796, 4.267, 7.383], [9.011, 3.977, 11.986], [10.568, 12.312, 5.661], [6.896, 5.981, 10.992], [1.617, 2.554, 7.943], [0.118, 2.46, 5.301], [7.906, 1.234, 6.941], [3.62, 1.55, 10.339], [6.618, 1.43, 12.141], [2.208, 11.331, 9.334], [1.66, 7.632, 0.459], [6.264, 6.164, 5.803], [6.336, 3.122, 9.647], [4.656, 1.667, 7.502], [0.514, 11.905, 3.814], [5.414, 6.32, 8.45], [5.292, 11.541, 9.668], [1.516, 12.24, 6.441], [9.921, 5.517, 9.542], [9.102, 1.907, 9.624], [0.791, 5.531, 10.016], [9.243, 11.254, 8.219], [4.186, 11.028, 6.838], [4.627, 6.963, 0.881], [4.768, 4.036, 12.105], [1.643, 3.275, 11.957], [3.927, 12.412, 0.36], [11.111, 2.007, 0.377], [11.804, 3.05, 10.202], [3.548, 9.677, 11.581], [11.768, 0.649, 8.372], [0.13, 3.63, 2.537], [1.559, 1.193, 1.89], [6.25, 8.86, 10.348], [7.1, 5.456, 1.629], [4.628, 5.218, 3.598], [8.056, 10.834, 5.634], [8.017, 11.713, 10.68], [1.052, 0.275, 11.621]], "Ta": [[0.984, 7.441, 5.332], [2.451, 6.634, 7.921], [3.937, 7.961, 5.905], [10.087, 5.331, 2.173], [5.444, 9.883, 4.448], [7.556, 10.182, 2.633], [9.324, 9.764, 0.238], [1.423, 8.429, 9.893], [0.489, 9.193, 2.935], [3.096, 7.845, 3.19], [11.904, 7.393, 7.964], [3.617, 11.945, 3.373]], "W": [[11.359, 5.127, 4.82], [8.926, 12.295, 1.222], [2.356, 9.964, 4.773], [8.281, 0.239, 3.628], [2.0, 10.704, 1.498], [8.428, 5.658, 4.293], [0.292, 9.916, 11.99], [5.991, 7.699, 3.242], [8.802, 7.776, 2.403], [0.397, 6.382, 2.723], [7.98, 8.168, 4.837], [10.804, 7.642, 4.162], [1.829, 5.098, 4.619], [12.095, 9.789, 5.702], [10.295, 10.225, 3.409], [11.847, 5.501, 0.19], [9.879, 8.784, 6.552], [11.529, 11.333, 1.278], [3.864, 8.793, 8.608], [6.124, 0.059, 2.311], [6.377, 10.789, 0.192], [1.776, 9.388, 7.317], [9.746, 6.234, 6.471], [9.284, 6.908, 12.243], [7.022, 8.329, 0.581], [4.571, 9.917, 1.847], [11.454, 7.624, 11.041], [0.56, 5.091, 6.831], [11.263, 8.109, 1.24]]}}, "notes_on_the_results": {"known_limit": "A later test found that the cells of amorphous Mg₅₇W₃₀Ta₁₃ have partly unmixed. On average, Mg is 86% of the atoms in a cell's richer half and 32% in the other, where a random mix would give about 66% and 48%. The means over the cells may therefore depend on their size, and needn't be a uniform film's."}, "run_times": ["tight r²SCAN relaxation in our DFT code, 6 runs (96 to 104 atoms): 26 to 68 s each on 16 vCPUs (AMD EPYC, Intel Xeon).", "r²SCAN relaxations in our DFT code at a strain of each sign, 26 runs (96 to 104 atoms): 46 to 271 s each on 16 vCPUs (AMD EPYC, Intel Xeon)."]}